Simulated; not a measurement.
{"formula": "Zr3AlN", "space_group": "Cmcm", "property": "dilute substitutional solute", "of": {"solute": "Co"}, "method": {"name": "r²SCAN supercell, relaxed in a fixed cell and corrected for its strain", "program": "dft", "known_error": "In pure non-magnetic metals, plain r²SCAN missed 22 measured heats of solution by 0.13 eV on average and up to 0.5, 32 changes of volume by 0.6 Å³ and up to 3.8, with transition metals' the worst, and 18 bindings with a vacancy by 0.07 eV and up to 0.2, and all three heats at saturation were 0.3 to 0.7 eV too high; no compound was checked."}, "notes": ["One atom of Co took the place of one of Al or N or Zr in a supercell of 60 atoms that repeats every 10.1 Å, and the atoms were relaxed in the fixed cell. Each of four unlike sites was calculated.", "An element's sites are numbered in the order in which the structure lists them."], "values": {"replaces": "Al", "heat_of_solution_from_its_element_eV": -0.03, "chemical_potential_of_the_replaced_atom_for_that_heat_from_its_element_eV": -1.34, "heat_of_solution_at_saturation_eV": 0.64, "change_of_volume_Å3_per_solute_atom": -4.9, "solute_moment_μB": 1.6}, "structure": {"cell": {"a": 3.37, "b": 11.54, "c": 8.996}, "sites": [["Zr", "4c", 0, 0.0451, 0.25], ["Zr", "8f", 0, 0.3733, 0.0422], ["Al", "4c", 0, 0.7474, 0.25], ["N", "4a", 0, 0, 0]], "relaxed_in": "r²SCAN", "starting_structure": "a calculated one from the Materials Project"}, "ground_state": {"method": "r²SCAN", "program": "dft", "energy_above_hull_meV_per_atom": 0, "magnetic_order": "none"}, "notes_on_the_results": {"notes": ["Its heat of solution on Al is −0.03 eV, counted from ferromagnetic fcc Co (space group Fm-3m, lower in r²SCAN than its usual form), so dissolving it gives off heat. That is for the growth of the host that favours the solute most, with a chemical potential, counted from the element at 0 K, of −1.34 eV for Al, in equilibrium with elemental Zr and solid Zr₂N from the Materials Project. The heat would be 1.49 eV on N, 2.23 eV on Zr1 and 2.26 eV on Zr2, in the growth that favours each. So those differences needn't be site preferences. The Co prefers the site of Al to that of N by 1.62 eV where the host is grown poorest in Al, the site of Al to that of N by 1.42 eV where it is poorest in N, and the site of Al to that of Zr1 by 1.62 eV where it is poorest in Zr. At saturation the heat on Al is 0.64 eV, with chemical potentials, counted from the elements at 0 K, of −0.64 eV for Co and −1.30 eV for Al, in equilibrium with solid Zr₃CoN from Alexandria. That heat depends on how stable solid Zr₃CoN really is, for which only a predicted structure was used. The higher the heat at saturation, the less dissolves. r²SCAN puts the magnetic metal Co too low in energy beside many of its compounds, so a heat that is counted from it may be some tenths of an eV too high, above all where the solute loses its moment.", "With the Co on Al, relaxing moves the nearest atoms: 9 Zr by between 0.10 Å inwards and 0.04 Å outwards; 2 Al by 0.03 Å outwards. The Co ends 0.04 Å off the site, and as nearest neighbours has 9 Zr at 2.77 to 3.52 Å and 2 Al at 3.40 Å. By the cell's stress and the host's bulk modulus, each atom of Co would shrink the crystal by 4.9 Å³, or 28% of a mean atom's volume. The Co has a moment of 1.61 μB. A real solute's may fluctuate or be screened, which this calculation can't show, and its size and heat depend on it. The cell has a net moment of 1.22 μB, along the solute's.", "On N the Co would change the volume by +13.5 Å³, has next to no moment, and has 6 Zr at 2.39 to 2.45 Å. On Zr1 it would change the volume by −6.1 Å³, has a moment of 1.96 μB, and has 2 N at 2.34 Å. On Zr2 it would change the volume by −8.5 Å³, has a moment of 1.80 μB, and has 2 N at 2.21 Å.", "No site between the atoms was calculated. Each cell was relaxed again after the Co had been pushed 0.3 Å off its place, so that no symmetry could hold it. That gained no more than 0.02 eV. A lower form may still have been missed. Zero-point motion and the entropy of vibrations are left out."]}, "run_times": {"this_property": ["Choice of a supercell: 2 s on 16 vCPUs (Intel Xeon).", "r²SCAN single point, 3 runs (10 atoms, 864 k-points): 15 to 42 s each on 4 vCPUs (AMD EPYC), summing to 99 s.", "r²SCAN relaxation in a fixed cell, 17 runs (60 atoms, 16 k-points): from 24 s (4 steps) to 3.0 min (spin-polarised, 6 steps) on 16 vCPUs, summing to 21 min.", "r²SCAN single point, 8 runs (60 atoms): from 48 s (16 k-points, spin-polarised) to 5.5 min (144 k-points, spin-polarised) on 16 vCPUs (AMD EPYC), summing to 18 min.", "Together these used 10 vCPU-hours.", "Its runs, timed or not, include those on the perfect crystal, but not any shared ones behind its elements' energies and its competing phases."]}}